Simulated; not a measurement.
{"formula": "Cu2NiO3", "space_group": "Pmmn", "property": "relaxed structure and formation energy", "method": {"name": "r²SCAN+U (U = 2.4 eV on Ni)", "program": "dft", "known_error": "On oxides and halides with a U in our tests, it missed measured formation enthalpies by 0.03 eV per atom and volumes by 1% on average. Its competing phases and elements may have used any of our builds. Put on one zero, their energies agreed within 0.13 meV per atom in nine of ten, but about one magnetic run in fifty ended in another state."}, "notes": ["The hull is built from a list of measured and predicted phases of these elements, in the same method. Most of those were relaxed by a learned potential and then loosely by DFT, which in a few left the potential's cell as it was.", "The energies of the metals with a U, and of O₂, F₂ and Cl₂, each have a shift that is fitted to measured formation enthalpies.", "A label such as O1 counts that element's sites, in the structure's order.", "The formation energy is relative to fcc Cu, Ni's fitted energy and O₂'s fitted energy.", "Our list of phases has no other structure of this formula, so none was compared.", "r²SCAN binds monovalent Cu in oxides too weakly against divalent Cu and the metal, by about 0.1 eV for each Cu atom in our test against measurement. So it makes Cu₂O unstable against CuO and Cu, though the real one is stable.", "Its gap is called direct or indirect in the zone of the magnetic cell, which is twice as large as the crystal's primitive cell and folds its bands.", "r²SCAN+U can choose the wrong magnetic order, or give one to a crystal that really has none."], "caution": "Some of these results are doubtful; see the notes after them.", "structure": {"origin_choice": 2, "cell": {"a": 3.996, "b": 9.348, "c": 3.156}, "sites": [["Cu", "4e", 0.25, 0.5868, 0.1704], ["Ni", "2a", 0.25, 0.25, 0.3691], ["O", "2b", 0.25, 0.75, 0.5341], ["O", "4e", 0.25, 0.0968, 0.8833]], "relaxed_in": "r²SCAN+U (U = 2.4 eV on Ni)", "before_relaxation": {"source": "a calculated one from the Open Quantum Materials Database", "space_group": "Pmmn", "origin_choice": 2, "cell": {"a": 3.993, "b": 9.279, "c": 3.127}, "sites": [["Cu", "4e", 0.25, 0.5838, 0.1973], ["Ni", "2a", 0.25, 0.25, 0.347], ["O", "2b", 0.25, 0.75, 0.5674], ["O", "4e", 0.25, 0.096, 0.8685]]}}, "values": {"formation_energy_eV_per_atom": -0.927, "energy_above_hull_meV_per_atom": 47, "band_gap_eV": 1.23, "gap_is_direct": false, "least_direct_gap_eV": 1.31, "density_g_per_cm3": 6.59, "volume_Å3_per_atom": 9.82, "magnetic_order": "antiferromagnetic", "kind_of_order_is_decided_in_this_method": true, "net_moment_μB_per_formula_unit": 0.0, "dimensions_of_bonding": 3, "is_polar": false, "nearest_neighbours_Å": {"Cu–O": 1.91, "Ni–O": 2.02}, "neighbours": {"Cu": "5 O (4 at 1.91 to 2.01 and 1 at 2.52 Å) [distorted CuO₅ square pyramid; 1 more O at 2.83 Å]", "Ni": "6 O (2 at 2.02, 2 at 2.10 and 2 at 2.16 Å) [NiO₆ octahedron, angles 83 to 96°]", "O1": "4 Cu (2 at 1.91 and 2 at 2.52 Å) and 2 Ni at 2.02 Å", "O2": "3 Cu (1 at 1.94 and 2 at 2.01 Å) and 2 Ni at 2.10 and 2.16 Å"}, "shortest_distances_of_other_pairs_Å": {"Cu–Cu": 2.79, "Cu–Ni": 2.9, "Ni–Ni": 3.16}, "lowest_mixture_of_other_formulas": [{"formula": "CuO", "space_group": "C2/c", "share_of_atoms": 0.667, "formation_energy_eV_per_atom": -0.845, "structure_is_from": "the Materials Project"}, {"formula": "NiO", "space_group": "Fm-3m", "share_of_atoms": 0.333, "formation_energy_eV_per_atom": -1.234, "structure_is_from": "the Materials Project"}], "energy_above_that_mixture_meV_per_atom": 47}, "notes_on_the_results": {"notes": ["DFT reaches this structure both by itself and after a learned potential has taken the relaxation's first steps. No distortion of lower symmetry was looked for, except any that an order of spins or orbitals brings, so the crystal may be unstable against one.", "Through its 5 O, Cu shares edges with 3 Cu and 4 Ni, and corners with 6 Cu (Cu–O–Cu 90 to 169°) and 2 Ni. Through its 6 O, Ni shares edges with 8 Cu and 2 Ni, and corners with 4 Cu and 2 Ni (Ni–O–Ni 163°).", "Occupations of the d shells' natural orbitals, out of 1 for each spin, with U = 2.4 eV on Ni: Ni, majority 1.00 × 3, 0.99 × 2 and minority 1.00, 0.99 × 2, 0.16, 0.14.", "The crystal has moments on Cu, which has no U, and in our tests on such compounds the gap in r²SCAN+U was typically a third of HSE06's."]}, "run_times": {"relaxation_and_ground_state": ["The learned potential PET-OMat, first guess at the structure, which DFT may not use (12 atoms): 13 s on 4 vCPUs (AMD EPYC).", "r²SCAN+U single point, 16 runs (12 atoms): from 7 s (72 k-points, spin-polarised) to 29 s (216 k-points, spin-polarised, light settings) on 4 vCPUs (AMD EPYC), summing to 4.2 min.", "r²SCAN+U single point, 23 runs (spin-polarised): from 6 s (24 atoms, 108 k-points, light settings) to 46 s (24 atoms, 120 k-points, light settings) on 16 vCPUs (AMD EPYC), summing to 5.6 min.", "r²SCAN+U search for the lowest filling of the orbitals, 2 runs (12 atoms, 30 k-points, spin-polarised, light settings): 11 s each on 4 vCPUs (AMD EPYC).", "r²SCAN+U relaxation, 5 runs (spin-polarised): from 12 s (12 atoms, 120 k-points, 5 steps) to 26 s (12 atoms, 792 k-points, 4 steps) on 16 vCPUs (AMD EPYC), summing to 89 s.", "r²SCAN+U single point with band energies, 2 runs (24 atoms, 160 k-points, spin-polarised): 26 s (bands at 35 k-points) and 37 s (bands at 106 k-points) on 16 vCPUs (AMD EPYC).", "Together these used 2.5 vCPU-hours."]}}